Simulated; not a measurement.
{"formula": "Y6InGe2Te3", "space_group": "C2/m", "property": "relaxed structure and formation energy", "method": {"name": "r²SCAN+rVV10", "program": "dft"}, "notes": ["A learned potential took the relaxation's first steps, and DFT finished it. No distortion of lower symmetry was looked for, except any that an order of spins or orbitals brings, so the crystal may be unstable against one.", "The values with spin–orbit coupling rest on a further run, with no atom moved. All the others leave it out.", "The hull is built from a list of measured and predicted phases of these elements, in the same method. Most of those were relaxed by a learned potential and then loosely by DFT, which in a few left the potential's cell as it was.", "In our tests the cohesive energies of 22 transition metals missed by 0.4 eV per atom on average, and a compound carries its elements' errors in proportion.", "The states at the Fermi level are averaged over about 0.1 eV.", "A label such as Y1 counts that element's sites, in the structure's order.", "Our list of phases has no other structure of this formula, so none was compared."], "structure": {"cell": {"a": 18.875, "b": 4.219, "c": 8.749, "beta": 104.58}, "sites": [["Y", "4i", 0.1671, 0, 0.1059], ["Y", "4i", 0.1745, 0, 0.5658], ["Y", "4i", 0.4914, 0, 0.7461], ["In", "2a", 0, 0, 0], ["Ge", "4i", 0.3329, 0, 0.6657], ["Te", "2c", 0, 0, 0.5], ["Te", "4i", 0.3351, 0, 0.1685]], "relaxed_in": "r²SCAN+rVV10", "before_relaxation": {"source": "a calculated one from the Alexandria database", "space_group": "C2/m", "cell": {"a": 18.962, "b": 4.252, "c": 8.772, "beta": 104.98}, "sites": [["Y", "4i", 0.1681, 0, 0.105], ["Y", "4i", 0.1743, 0, 0.565], ["Y", "4i", 0.4919, 0, 0.7445], ["In", "2a", 0, 0, 0], ["Ge", "4i", 0.3332, 0, 0.6672], ["Te", "2c", 0, 0, 0.5], ["Te", "4i", 0.3354, 0, 0.1692]]}}, "values": {"formation_energy_eV_per_atom": -1.275, "energy_above_hull_meV_per_atom": 73, "cohesive_energy_eV_per_atom": 4.97, "band_gap_eV": 0.0, "states_at_fermi_level_per_eV_per_atom": 0.32, "unenhanced_sommerfeld_coefficient_mJ_per_K2_per_mol_of_atoms": 0.75, "density_g_per_cm3": 5.79, "volume_Å3_per_atom": 28.1, "magnetic_order": "none", "formation_energy_with_spin_orbit_eV_per_atom": -1.274, "band_gap_with_spin_orbit_eV": 0.0, "states_at_fermi_level_with_spin_orbit_per_eV_per_atom": 0.3, "dimensions_of_bonding": 3, "is_polar": false, "nearest_neighbours_Å": {"Y–Ge": 2.89, "Y–In": 3.04, "Y–Te": 3.05}, "neighbours": {"Y1": "2 Ge at 2.91 Å, 1 In at 3.06 Å and 3 Te (1 at 3.08 and 2 at 3.19 Å)", "Y2": "3 Ge (1 at 2.89 and 2 at 2.90 Å) and 3 Te (2 at 3.18 and 1 at 3.20 Å)", "Y3": "1 Ge at 2.90 Å, 2 In at 3.04 Å and 3 Te (2 at 3.05 and 1 at 3.17 Å)", "In": "6 Y (4 at 3.04 and 2 at 3.06 Å) [octahedron, angles 85 to 95°]", "Ge": "6 Y (1 at 2.89, 3 at 2.90 and 2 at 2.91 Å) [octahedron, angles 86 to 93°]", "Te1": "6 Y (4 at 3.05 and 2 at 3.20 Å) [TeY₆ octahedron, angles 84 to 96°]", "Te2": "6 Y at 3.08 to 3.19 Å [TeY₆ octahedron, angles 83 to 97°]"}, "shortest_distances_of_other_pairs_Å": {"Y–Y": 3.94}, "lowest_mixture_of_other_formulas": [{"formula": "Y3GeTe2", "space_group": "C2/m", "share_of_atoms": 0.735, "formation_energy_eV_per_atom": -1.526, "structure_is_by_analogy": true}, {"formula": "Y11In6Ge4", "space_group": "I4/mmm", "share_of_atoms": 0.206, "formation_energy_eV_per_atom": -0.839, "structure_is_from": "the Materials Project"}, {"formula": "Y3In5", "space_group": "Pnma", "share_of_atoms": 0.039, "formation_energy_eV_per_atom": -0.637, "structure_is_from": "the Materials Project"}, {"formula": "Y2GeTe", "space_group": "R-3m", "share_of_atoms": 0.02, "formation_energy_eV_per_atom": -1.43, "structure_is_from": "Alexandria"}], "energy_above_that_mixture_meV_per_atom": 73}, "notes_on_the_results": {"notes": ["Through its 3 Te, each Y shares edges with 3 Y, and corners with 9 Y (Y–Te–Y 83 to 180°). That count leaves out In and Ge.", "The formation energy is relative to hcp Y (ferromagnetic in r²SCAN+rVV10, unlike the real metal; the moments lower that metal by about 40 meV per Y atom), fcc In, diamond Ge and trigonal Te.", "No lower state came from starting with parallel spins. The relaxation ended with a net 0.07 μB in its cell of 12 atoms, which counts as only a trace, so the final run had no spin."], "on_the_method": {"known_error": "On compounds with a large volume per atom in our tests, it missed measured formation enthalpies by 0.06 eV per atom and volumes by 1.7% on average. Its competing phases and elements may have used any of our builds. Put on one zero, their energies agreed within 0.13 meV per atom in nine of ten, but about one magnetic run in fifty ended in another state."}}, "run_times": {"relaxation_and_ground_state": ["The learned potential PET-MAD, first guess at the structure, which DFT may not use (12 atoms): 9 s on 4 vCPUs (Intel Xeon).", "r²SCAN+rVV10 single point (12 atoms, 36 k-points, spin-polarised): 33 s on 4 vCPUs (Intel Xeon).", "r²SCAN+rVV10 single point, 4 runs (12 atoms): from 9 s (96 k-points, light settings) to 19 s (288 k-points) on 16 vCPUs (Intel Xeon), summing to 62 s.", "r²SCAN+rVV10 relaxation, 2 runs (12 atoms, 135 k-points, spin-polarised, 5 steps): 23 to 80 s each on 16 vCPUs.", "r²SCAN+rVV10 single point with band energies (12 atoms, 160 k-points, bands at 204 k-points): 34 s on 16 vCPUs (Intel Xeon).", "r²SCAN+rVV10 single point with density of states (12 atoms, 80 k-points, 640-point k-mesh for the density of states): 24 s on 16 vCPUs (Intel Xeon).", "r²SCAN+rVV10+SOC single point with density of states (12 atoms, 80 k-points, 640-point k-mesh for the density of states): 38 s on 16 vCPUs (AMD EPYC).", "Together these used 72 vCPU-minutes."]}}